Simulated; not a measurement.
{"fragment": "chd", "formula": "C6H8", "abbreviations": {"chd": "1,3-cyclohexadiene, C6H8"}, "face": "Mo(321)", "about": "Part of a network of reactions for the thermal atomic layer deposition of Mo on itself. The slab was cut from the crystal at rev-vdW-DF2's lattice (a = 3.149 Å), and is 8.2 Å thick, with its lowest 45% of atoms held. It has narrow (110) terraces, between close-packed steps. In rev-vdW-DF2's tests of this slab with Cl, CO and an adatom, a finer k-mesh than the energies' moved an energy of adsorption by up to 0.02 eV (0.9%), a wider cell (where the site was the same) by 0.010 eV (0.5%), and more held layers by 0.007 eV (0.4%), where the percentages are of those energies' mean size.", "method": "Plane-wave PAW DFT. rev-vdW-DF2 made the structures and vibrations, from starts that learned potentials proposed, and r²SCAN+rVV10, optB88-vdW and RPBE are single points on those structures. optB88-vdW is close kin to rev-vdW-DF2, so their agreement shows little, and RPBE has no dispersion, so it binds large fragments too weakly. A star marks what is adsorbed. Each fragment is alone in its cell on a clean face, where a film that grows is crowded and rough. Energies are electronic, with no zero-point energy unless they say so. The slab is Mo66, with its lowest 30 atoms held, in a cell of 1.11 nm² by 25 Å, with a dipole correction. Its k-mesh is 2×2 shifted for structures and 3×3 for energies, which are extrapolated from a Gaussian smearing of 0.2 eV. Each energy had a search for lower electronic states. rev-vdW-DF2's also tested for a magnet, and the other methods have spin only where it found one. Free molecules and solids were relaxed in rev-vdW-DF2 too, in cells and meshes of their own, and each method has one cutoff for them and the slab. Atoms count as bonded within 1.22 times the sum of their covalent radii plus 0.1 Å, and hollows of different stacking aren't told apart. Wavenumbers are with the slab held still, so by the reduced mass the stretch of a bond to one of its atoms is too low, by up to about half where that atom is much the lighter.", "search": "The learned potential PET-MAD relaxed 112 starts, which were made by docking it at random sites. It then tried 96 changes to the lowest. Another learned potential relaxed 144 more starts. DFT relaxed 5 of the proposed structures.", "known_errors": ["Against 9 binding energies of H, O and small molecules on Ru, Rh and Ir, derived from measurements, the mean absolute error was 0.33 eV (29% of the mean size) in rev-vdW-DF2, 0.49 (43%) in r²SCAN+rVV10, 0.33 (29%) in optB88-vdW and 0.29 (25%) in RPBE. In rev-vdW-DF2, all of them were too strong. RPBE's error is mostly that of NH₃ and two alkanes, which it binds too weakly or not at all. In rev-vdW-DF2, 7 differences between them of over 0.2 eV (0.61 on average) were 25% off, and 100% had the right sign. So rev-vdW-DF2 missed our pass mark (0.2 eV and 25%, with differences under 50% off and 85% right in sign). Trends between faces are barely tested. No measured case had a halogen, a precursor or a large ligand, or was on Mo or a compound.", "A random 75 early fragments were searched again, about three times as hard and from another seed. In rev-vdW-DF2 that found a state over 0.1 eV lower (3% of a mean formation energy) in 6 of them, by at most 0.8 eV. The larger ones among them had had about 50 to 65 starts on PET-MAD, where later ones have 112."], "first_starts_that_became_something_else_on_PET-MAD": {"cyclo[CCHCH2CH2CHCH]* + H*": 7, "cyclo[CCH2CH2CHCHCH]* + H*": 4}, "adsorption_energy_eV": {"reaction": "chd(g) → chd*", "rev-vdW-DF2": -2.97, "r²SCAN+rVV10": -3.34, "optB88-vdW": -2.87, "RPBE": -1.69, "range": "1.65 eV, 61% of their mean size (0.47 eV without RPBE)", "signs": "agree"}, "formation_energy_eV": {"reaction": "6 CH4(g) → chd* + 8 H2(g)", "rev-vdW-DF2": 3.58, "r²SCAN+rVV10": 4.06, "optB88-vdW": 3.64, "RPBE": 5.58, "range": "2.00 eV, 47% of their mean size (0.48 eV without RPBE)", "signs": "agree"}, "desorption": {"about": "Whole, by detailed balance with an ideal gas, assuming that every collision sticks with no barrier, on 15 sites a nm². It may react sooner. The adsorbate's atoms vibrate harmonically on a rigid slab, with imaginary modes and those under 50 cm⁻¹ raised to that, which understates the entropy of what is loosely bound.", "°C": [200, 300, 400], "rev-vdW-DF2_zero_point_change_on_adsorbing_eV": -0.02, "free_energy_of_adsorption_at_10_Pa_eV": {"rev-vdW-DF2": [-1.66, -1.39, -1.12], "r²SCAN+rVV10": [-2.04, -1.77, -1.5], "optB88-vdW": [-1.56, -1.29, -1.02], "RPBE": [-0.38, -0.11, 0.16]}, "log10_rate_constant_per_s": {"rev-vdW-DF2": [-13.8, -8.3, -4.5], "r²SCAN+rVV10": [-17.8, -11.6, -7.3], "optB88-vdW": [-12.7, -7.4, -3.8], "RPBE": [-0.1, 2.9, 5.1], "range": [17.7, 14.5, 12.4], "range_without_RPBE": [5.1, 4.2, 3.5]}}, "in_rev-vdW-DF2": {"bonded": "C to 1 Mo (×2); C to 2 Mo (×2); H to 1 Mo", "bonds_to_the_slab_Å": {"C1–Mo(s)": [2.36], "C3–Mo(s)": [2.33], "C5–Mo(s)": [2.32, 2.4], "H6–Mo(s)": [2.12], "C13–Mo(s)": [2.34, 2.44]}, "own_bonds_Å": {"C1–C3": 1.41, "C3–C5": 1.46, "C5–C7": 1.53, "C7–C10": 1.55, "C1–C13": 1.45, "C10–C13": 1.53}, "bader_charge_e": -0.76, "bader_charges_e": {"C1": -0.13, "C3": -0.15, "C5": -0.32, "C7": 0.05, "C10": 0.05, "C13": -0.3}, "work_function_eV": {"clean": 4.45, "with_it": 3.95}, "d_band_centre_of_the_bonded_atoms_when_clean_eV": -0.15, "largest_move_of_a_slab_atom_Å": 0.22, "wavenumbers_cm-1": "54 57 125 144 195 297 312 394 502 505 564 776 781 795 816 852 884 935 967 1001 1027 1068 1092 1130 1182 1198 1233 1251 1296 1326 1375 1423 1427 1446 2610 2717 2895 2909 2950 2966 3057 3069", "poses_and_their_eV_above_it_on_the_structures_mesh": [["C to 1 Mo (×2); C to 2 Mo (×2); H to 1 Mo", 0.0], ["C to 2 Mo (×3); C to 1 Mo", 0.05], ["C to 1 Mo (×2); C to 2 Mo; C to 3 Mo", 0.22], ["C to 2 Mo (×3); C to 1 Mo (×2); H to 1 Mo", 0.32]], "structure_Å": "C1 0.00 0.00 2.29; H2 -1.06 -0.25 2.42; C3 0.98 -1.01 2.23; H4 0.72 -2.06 2.34; C5 2.35 -0.57 1.99; H6 3.09 -1.41 2.14; C7 2.81 0.70 2.71; H8 3.76 1.04 2.27; H9 3.02 0.44 3.76; C10 1.76 1.83 2.65; H11 1.59 2.22 3.67; H12 2.14 2.68 2.05; C13 0.43 1.37 2.07; H14 -0.39 2.11 2.26; Mo(s) 1.06 0.13 0.19; Mo(s) 3.19 -1.69 0.04; Mo(s) -0.76 2.07 0.06"}, "run_times": ["a search for a fragment's poses with the learned potential PET-MAD (80 atoms): 399 s on 16 vCPUs (AMD EPYC).", "relaxations with a learned potential, and not DFT (80 atoms): 20 s on one shared H100.", "rev-vdW-DF2 relaxation of a slab, 6 runs (66 to 80 atoms): 29 to 303 s each on 16 vCPUs (AMD EPYC, Intel Xeon).", "rev-vdW-DF2 single point on a slab, with a search for lower electronic states, 4 runs (66 to 80 atoms): 16 to 544 s each on 16 vCPUs (AMD EPYC, Intel Xeon).", "r²SCAN+rVV10 single point on a slab, with a search for lower electronic states, 2 runs (66 to 80 atoms): 117 to 396 s each on 16 vCPUs (AMD EPYC, Intel Xeon).", "optB88-vdW single point on a slab, with a search for lower electronic states, 2 runs (66 to 80 atoms): 36 to 97 s each on 16 vCPUs (AMD EPYC, Intel Xeon).", "RPBE single point on a slab, with a search for lower electronic states, 2 runs (66 to 80 atoms): 34 to 41 s each on 16 vCPUs (AMD EPYC).", "rev-vdW-DF2 force constants of an adsorbate by finite differences in the DFT code, 3 runs (80 atoms): 435 to 1,945 s each on 16 vCPUs (AMD EPYC, Intel Xeon)."]}